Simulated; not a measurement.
{"formula": "K4YNp3O12", "space_group": "C2/m", "property": "magnetic ground state among collinear orders", "method": {"name": "r²SCAN+U (U = 1 eV on Np)", "program": "dft", "known_error": "Our tests don't give its error for the magnetic order of a compound of Np or Pu, and it can choose the wrong order, or give one to a crystal that really has none."}, "notes": ["The moments are spins alone, and a site's is that within a sphere whose radius is about 0.4 of its atom's shortest bond.", "A label such as Np2 counts that element's sites, in the structure's order.", "The values with spin–orbit coupling rest on a further run, with no atom moved and the spins started along c. All the others leave it out. A small change in an actinide's spin doesn't show that the coupling matters little.", "The moments on neptunium are the spins alone, without the orbital moment, which opposes the spin and is usually as large or larger. The real moments on neptunium, and their order, may be quite different, or they may vanish.", "With spin–orbit coupling a gap in r²SCAN+U is usually too narrow, so it needn't be nearer the real one than the gap without.", "With a U, an order of the f orbitals can distort a crystal far more than it really does."], "caution": "Some of these results are doubtful; see the notes after them.", "values": {"magnetic_order": "ferrimagnetic", "kind_of_order_is_decided_in_this_method": false, "net_moment_μB_per_formula_unit": 2.0, "magnetisation_T": 0.075, "site_moments_μB": {"Np2": 1.72, "Np3": 1.05, "Np1": -1.02, "O2": -0.05, "O3": -0.09, "O5": -0.05, "O1": 0.05}, "with_spin_orbit": {"sizes_of_spin_moments_μB": {"Np": {"from": 0.93, "to": 1.61}}, "net_spin_moment_μB_per_formula_unit": 1.9}, "without_it_on_the_same_k_points": {"sizes_of_spin_moments_μB": {"Np": {"from": 1.02, "to": 1.72}}, "net_spin_moment_μB_per_formula_unit": 2.0}, "list_of_orders": [{"order": "spins opposed in 2/3 of the Np–Np pairs at 4.27 Å and half at 6.04 Å", "energy_meV_per_magnetic_atom": -5.0}, {"order": "spins opposed in 1/3 of the Np–Np pairs at 4.27 Å and 2/3 at 6.04 Å", "energy_meV_per_magnetic_atom": -4.8}, {"order": "the ground state's order (spins opposed in 2/3 of the Np–Np pairs at 4.27 Å and 2/3 at 6.04 Å)", "energy_meV_per_magnetic_atom": -4.8}, {"order": "spins opposed in all of the Np–Np pairs at 4.27 Å and none at 6.04 Å", "energy_meV_per_magnetic_atom": -4.0}, {"order": "parallel spins", "energy_meV_per_magnetic_atom": 0}]}, "structure": {"cell": {"a": 12.047, "b": 8.551, "c": 8.523, "beta": 134.83}, "sites": [["K", "4e", 0.25, 0.25, 0], ["K", "4f", 0.25, 0.25, 0.5], ["Y", "2a", 0, 0, 0], ["Np", "2b", 0, 0.5, 0], ["Np", "2c", 0, 0, 0.5], ["Np", "2d", 0, 0.5, 0.5], ["O", "4g", 0, 0.2647, 0], ["O", "4h", 0, 0.2611, 0.5], ["O", "4i", 0.0001, 0, 0.7331], ["O", "4i", 0.2586, 0, 0.7623], ["O", "4i", 0.2645, 0, 0.2633], ["O", "4i", 0.4975, 0, 0.7488]], "relaxed_in": "r²SCAN+U (U = 1 eV on Np)", "starting_structure": "a calculated one from the Alexandria database"}, "ground_state": {"method": "r²SCAN+U", "program": "dft", "energy_above_hull_meV_per_atom": 3}, "notes_on_the_results": {"notes": ["By their coarse meshes of k-points, the list's energies can be several meV off.", "The crystal's structure is within 0.1 Å of space group I4/mmm.", "The crystal's relaxation began in space group Im-3m with 20 atoms in the primitive cell, and didn't keep that symmetry.", "The magnetic order is undecided, since the lowest states are too close to rank with confidence. One of them has opposed spins and no net moment, and the values are for another. Spins are opposed in all of the Np1–Np3 pairs at 4.26 Å and in all of the Np1–Np2 pairs at 4.27 Å. The pairs that O bridges at over 140° are Np–O–Np at 4.27 Å (178 to 180°), 2/3 opposed.", "This is the lowest state found from 11 collinear starts. The list's distances and energies, per Np, are from rougher runs with fewer k-points, on the structure relaxed from parallel spins. With the two compared states relaxed and with the full k-points, this state lies 5.3 meV per Np below parallel spins. The list leaves out further states, from +0.5 up.", "The electrons with a U may settle in several states, and this is the lowest that a search found in this cell. The orbitals with a U have less symmetry than the starting structure, and the atoms were free to follow. A run that starts from free atoms' orbitals, with high parallel spins, ends instead in a metal. That lies 9 meV per atom above the lowest state that a search of the orbitals finds, with both on a starting guess that a learned potential had relaxed and DFT hadn't."]}}